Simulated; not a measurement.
{"formula": "La2Cu2O5", "space_group": "P-1", "property": "altermagnetism and spin splitting", "method": {"name": "r²SCAN+U (U = 3 eV on Cu)", "program": "dft", "known_error": "Its classing of a given order agreed with a second analysis for all 137 antiferromagnets in our tests, so it is as sure as the calculated order and structure."}, "notes": ["In the calculated order, spins are opposed in all of the Cu3–Cu3 pairs at 2.80 Å and in none of the Cu1–Cu1 pairs at 2.82 Å. An element's sites are numbered as they come in the structure. The real crystal's pattern can be another.", "The remaining notes are on the crystal's structure and ground state.", "In our tests on ten oxides and oxychlorides of divalent Cu, the gap in r²SCAN with a U missed measured ones by 0.4 eV on average, and was from 1.0 too narrow to 0.4 too wide.", "r²SCAN+U can choose the wrong magnetic order, or give one to a crystal that really has none."], "caution": "The crystal's structure or ground state is in some doubt; see the notes after the results.", "values": {"is_altermagnet": false, "largest_spin_moment_within_a_sphere_μB": 0.63}, "structure": {"cell": {"a": 3.756, "b": 7.181, "c": 13.884, "alpha": 75.88, "beta": 82.98, "gamma": 74.83}, "sites": [["La", "2i", 0.2609, 0.3067, 0.2294], ["La", "2i", 0.375, 0.2738, 0.9634], ["La", "2i", 0.4566, 0.7522, 0.3037], ["Cu", "2i", 0.032, 0.6307, 0.5577], ["Cu", "2i", 0.0735, 0.9857, 0.8615], ["Cu", "2i", 0.2321, 0.9734, 0.5782], ["O", "1a", 0, 0, 0], ["O", "2i", 0.0708, 0.3445, 0.5769], ["O", "2i", 0.1146, 0.6565, 0.1758], ["O", "2i", 0.1547, 0.9767, 0.7194], ["O", "2i", 0.2207, 0.6253, 0.9166], ["O", "2i", 0.2348, 0.0817, 0.4305], ["O", "2i", 0.3146, 0.5954, 0.6721], ["O", "2i", 0.4266, 0.0154, 0.1383]], "relaxed_in": "r²SCAN+U (U = 3 eV on Cu)", "starting_structure": "a calculated one from the Alexandria database"}, "ground_state": {"method": "r²SCAN+U", "program": "dft", "energy_above_hull_meV_per_atom": 26, "magnetic_order": "antiferromagnetic"}, "notes_on_the_results": {"notes": ["It isn't an altermagnet, since a translation takes one spin's atoms to the other's, which makes the two spins' bands the same at every k-point. None of the orders that were searched is one.", "The remaining notes are on the crystal's structure and ground state.", "Another structure of this formula, a measured one (COD 2005541) in space group Pbam, lies 8 meV per atom below the crystal."]}}